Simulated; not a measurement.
{"title": "Co-reactant's ligand exchange, on hydroxylated monoclinic ZrO₂(-111), with 4.5 bridging OH per nm²: first Zr(NEt₂)₄ binds at O–H and loses NEt₂ as HNEt₂; and in this step H₂O replaces the grafted group's NEt₂ with OH, releasing HNEt₂", "sort": "co-reactant's ligand exchange", "process": "Steps of this sort occur in a co-reactant's half-cycle of atomic layer deposition. These molecules and this surface are one of many combinations that were calculated for comparison, and need not be a working process.", "equation": "O–Zr(NEt₂)₃* + H₂O → O–Zr(NEt₂)₂(OH)* + HNEt₂", "notation": "A star marks what is bound to the surface. The atoms before a grafted atom count the surface's hydrogens that its ligands have taken, and it may be bonded to more. NEt₂ is diethylamido.", "surface": "hydroxylated monoclinic ZrO₂(-111), with 4.5 bridging OH per nm², carrying the product of O–H* + Zr(NEt₂)₄ → O–Zr(NEt₂)₃* + HNEt₂. Its Zr atom is bonded to two O of the face's own", "molecules": ["Zr(NEt₂)₄, tetrakis(diethylamido)zirconium", "H₂O, water", "HNEt₂, diethylamine"], "series": [{"series": "on several surfaces: first Zr(NEt₂)₄ binds at X–H and loses NEt₂ as HNEt₂; and in this step H₂O replaces the grafted group's NEt₂ with OH, releasing HNEt₂", "what_changes": "the surface", "here": "hydroxylated monoclinic ZrO₂(-111), with 4.5 bridging OH per nm²"}, {"series": "on hydroxylated monoclinic ZrO₂(-111), with 4.5 bridging OH per nm²: first ZrL₄ binds at O–H and loses L as HL; and in this step H₂O replaces the grafted group's L with OH, releasing HL", "what_changes": "the ligand L", "here": "NEt₂"}], "method": {"slab": "The slab was cut from the bulk crystal, with 3 trilayers, of which the lowest is held. Water was split on it, at places that were sought with the learned potential PET-MAD and ranked in r²SCAN+rVV10. Its back has the same ending, which is held too. The cell has r²SCAN+rVV10's own lattice constants. Every OH bridges two Zr, whereas half of those on the like face of HfO₂ are terminal, so the two differ in their sites as well as their cation. For this record DFT relaxed all but the 45 held atoms of the slab's 171 (Zr₃₇C₁₂H₄₁N₃O₇₈), in a periodic cell of 11.97 by 12.18 Å at 114° (1.33 nm²) that is 30 Å high. Any DFT that went into making the slab beforehand, as for its lattice constants, was done in our DFT code, another plane-wave PAW code.", "dft": "Plane-wave PAW DFT in VASP 6.6.1, with a cutoff of 500 eV, the Γ point alone, Gaussian smearing of 0.01 eV and a dipole correction. Each gas is one molecule in a box, at the same cutoff. The PAW datasets are VASP's C_GW_new, H_GW, N_GW_new, O_GW_new and Zr_sv_GW, whose projectors are applied in real space on slabs. Structures were converged on r²SCAN+rVV10's own forces, to 0.03 eV/Å unless a doubt says otherwise, by our optimiser, in which a learned potential only chooses the next point. Each energy is then a single point from a fresh start, with its total moment held at a whole number. Where a closed shell on a slab had orbitals that polarise easily, or a narrow gap, a start with opposed moments was tried too, and a triplet if that won, if the gap was narrow or, in r²SCAN+rVV10, if one atom had filled and empty levels close together. A molecule with a small gap was tried at other total moments. Other methods began from r²SCAN+rVV10's moments, and on a slab kept an open shell's total. The lowest state is given, and that search can miss a lower one. The values in HSE06-D3(BJ), rev-vdW-DF2 and RPBE are such single points on r²SCAN+rVV10's structures, and not those methods' own minima or saddles. RPBE has no dispersion term, so can put a state that dispersion binds, as it does a large adsorbed molecule, far too high. Short launches in RPBE start each run, seed its spins, and print the charges of r²SCAN+rVV10's orbitals, which they then hold still. Their energies and forces, of which VASP can warn, aren't used.", "search": "Paths were searched with the potential PET-MAD (PET-MAD-S 1.6, learned from r²SCAN without spin), with D3(BJ) added. From 7 choices of reacting atoms it relaxed 224 poses with the bonds half made, tried to climb from 33 of them to saddles, and drove the bonds from 20 other starts, and found 33 paths, repeats included. The choices were of these sorts: at the grafted Zr, with the molecule's hydrogen going straight to the NEt₂; at the grafted Zr, with the molecule's proton passed on by an OH bonded to two Zr. A second learned potential made 183 further searches for saddles and relaxed 200 poses of the adsorbed gas. 6 of the lowest paths were then tried in DFT. The record gives one that runs downhill from the gas if there is one, and otherwise the lowest, preferring those without side reactions. Each saddle has a negative curvature in DFT, and was followed down on both sides. A lower path, or another reaction altogether, may exist. Any barrier between the gas and the path's start wasn't searched for in DFT.", "zero_point_terms": "They are harmonic, from the vibrations of 18 atoms at and around the reacting bonds, with all the others held. Each is for r²SCAN+rVV10's own states, and needn't suit a method whose value is between others. None is given for a value whose free molecule isn't wholly among those atoms. DFT's are from central differences of 0.03 Å, which soften the turning of an X–H, so that a free H₂'s or HF's reads up to about 200i cm⁻¹. "}, "known_errors": ["This sort of step missed our check against measurements. Against 4 measured apparent activation energies, of silanes with silica's OH and of water with Al–CH₃, with zero-point terms added, r²SCAN+rVV10 was off by 0.27 eV on average (31% of their mean size), and too low in 2. On the same structures the error was 0.26 eV (30%) in HSE06-D3(BJ), 0.28 eV (33%) in rev-vdW-DF2, 0.48 eV (56%) in RPBE. Of 5 differences over 0.3 eV between those cases, r²SCAN+rVV10 had the right sign in 3, and was off by 0.45 eV (55%) on average. One reference was measured in supercritical CO₂, and one is our slope through two measured rates. No barrier of a metal precursor, or on a nitride, was checked. As a rough test of energies, one molecule's ligand exchanges in r²SCAN+rVV10 released this share of a whole cycle's measured heat, which includes the film's condensation: 72% for Al₂O₃. These checks, and any counts of repeated searches, are from calculations in our DFT code, another code. On our DFT code's structures for 81 cases, VASP's barriers and energies differed from that code's by a mean 0.016 eV in r²SCAN+rVV10 (1.4% of their mean size), by 0.009 eV or less in HSE06-D3(BJ) and RPBE (under 1%), and by 0.031 eV in rev-vdW-DF2 (3%). In the 38 quickest of 64 cases that were repeated whole, r²SCAN+rVV10's values differed by a median 0.013 eV (1%). But three of those searches ended with another path or site, and had values up to fourfold, or 1.5 eV, apart.", "In 97 random steps of this kind, searched with one potential, a second search with twice the tries found a path more than 0.1 eV lower, or one with no barrier, in 16, where barriers averaged 0.9 eV. Three slower ones hadn't ended, and neither search can find a mechanism that wasn't among its routes.", "In our DFT code, a finer k-mesh moved barriers and reaction energies by under 0.01 eV on average (under 1%), and by 0.17 eV at most.", "Energies are electronic ones, extrapolated to no smearing, with no zero-point, thermal or entropy terms and no spin–orbit coupling. They hold for this slab and coverage, and the slab's size wasn't varied for this case."], "doubts": ["Some of these results are doubtful; see the notes after them."], "reacting_bonds": {"site_and_mechanism": "at the grafted Zr, with the molecule's hydrogen going straight to the NEt₂", "bonds_to_form": ["H173–N159", "Zr126–O172"], "bonds_to_break": ["O172–H173"], "bonds_free_to_break_or_stay": ["Zr126–N159"]}, "outcome": "One saddle was found on the path.", "values": [{"quantity": "barrier", "definition": "The energy of the saddle less that of the adsorbed complex. The path itself starts 0.04 eV above the latter, and no barrier between those two was calculated.", "eV": {"r²SCAN+rVV10": 1.3, "HSE06-D3(BJ)": 1.36, "rev-vdW-DF2": 1.24, "RPBE": 1.11}, "agreement": "The slab's 3 methods with dispersion span 0.12 eV, or 9% of r²SCAN+rVV10's value.", "zero_point_term_to_add_eV": {"r²SCAN+rVV10": -0.12}}, {"quantity": "saddle's energy from the gas", "definition": "The energy of the saddle less that of the reactants apart. It's negative where the saddle lies below the gas's level.", "eV": {"r²SCAN+rVV10": 0.01, "HSE06-D3(BJ)": 0.16, "rev-vdW-DF2": 0.09, "RPBE": 0.58}, "agreement": "The slab's 3 methods with dispersion agree on the sign, and span 0.15 eV.", "zero_point_term_to_add_eV": {"r²SCAN+rVV10": 0.0}}, {"quantity": "reverse barrier, with further reactions", "definition": "The energy of the saddle less that of the path's end. It isn't that of the equation as written, since other bonds have changed too (in the path's end, Zr102–N144 parted).", "eV": {"r²SCAN+rVV10": 0.97, "HSE06-D3(BJ)": 0.94, "rev-vdW-DF2": 0.93, "RPBE": 0.87}, "agreement": "The slab's 3 methods with dispersion span 0.04 eV, or 4% of r²SCAN+rVV10's value.", "zero_point_term_to_add_eV": {"r²SCAN+rVV10": -0.16}}, {"quantity": "adsorption energy", "definition": "The energy of the adsorbed complex less that of the reactants apart. It's negative where the gas binds, before it reacts. Only places near the reacting sites were searched.", "eV": {"r²SCAN+rVV10": -1.29, "HSE06-D3(BJ)": -1.2, "rev-vdW-DF2": -1.15, "RPBE": -0.52}, "agreement": "The slab's 3 methods with dispersion agree on the sign, and span 0.14 eV, or 11% of r²SCAN+rVV10's value. RPBE, without dispersion, has the same sign as r²SCAN+rVV10.", "zero_point_term_to_add_eV": {"r²SCAN+rVV10": 0.12}}, {"quantity": "reaction energy, with further reactions", "definition": "The energy of the products apart less that of the reactants apart. It's negative where the step releases energy. The surface after was relaxed from this path's end, and may not be in its lowest form. It isn't that of the equation as written, since other bonds have changed too (in the surface after the step, Zr105–N129 parted).", "eV": {"r²SCAN+rVV10": -1.01, "HSE06-D3(BJ)": -0.9, "rev-vdW-DF2": -0.99, "RPBE": -2.12}, "agreement": "The slab's 3 methods with dispersion agree on the sign, and span 0.11 eV, or 11% of r²SCAN+rVV10's value. RPBE, without dispersion, has the same sign as r²SCAN+rVV10."}, {"quantity": "reaction energy to the lowest product found", "definition": "The same equation's energy, to the lowest product of a separate search over sites and conformers, which a learned potential proposed and DFT relaxed. No path to that product was calculated. This case's series take this value. Its route or site, before it relaxed: at the grafted Zr, with the molecule's hydrogen going straight to the NEt₂. In it Zr105 is bonded to O84, O110, O112, O85, O108, O172 and O115; Zr126 is bonded to O118, N159, O172, N144 and O108; O172 is bonded to H174, Zr126 and Zr105.", "eV": {"r²SCAN+rVV10": -1.08, "HSE06-D3(BJ)": -0.96, "rev-vdW-DF2": -1.06, "RPBE": -2.2}, "agreement": "The slab's 3 methods with dispersion agree on the sign, and span 0.12 eV, or 11% of r²SCAN+rVV10's value. RPBE, without dispersion, has the same sign as r²SCAN+rVV10."}, {"quantity": "reaction energy before anything leaves, with further reactions", "definition": "The energy of the path's end less that of the reactants apart. It isn't that of the equation as written, since other bonds have changed too (in the path's end, Zr102–N144 parted).", "eV": {"r²SCAN+rVV10": -0.96, "HSE06-D3(BJ)": -0.78, "rev-vdW-DF2": -0.84, "RPBE": -0.29}, "agreement": "The slab's 3 methods with dispersion agree on the sign, and span 0.18 eV, or 19% of r²SCAN+rVV10's value. RPBE, without dispersion, has the same sign as r²SCAN+rVV10.", "zero_point_term_to_add_eV": {"r²SCAN+rVV10": 0.16}}, {"quantity": "desorption energy of what leaves, with further reactions", "definition": "The energy of the products apart less that of the path's end. It includes the surface's relaxation afterwards, and no barrier to it was searched for. It isn't that of the equation as written, since other bonds have changed too (in the surface after the step, Zr105–N129 parted; in the path's end, Zr102–N144 parted).", "eV": {"r²SCAN+rVV10": -0.06, "HSE06-D3(BJ)": -0.12, "rev-vdW-DF2": -0.15, "RPBE": -1.83}, "agreement": "The slab's 3 methods with dispersion agree on the sign, and span 0.09 eV. RPBE, without dispersion, has the same sign as r²SCAN+rVV10."}], "rate_constants": {"about": "log₁₀ of rates in s⁻¹ over one saddle at one site, by harmonic transition-state theory. Each takes its method's energies, and r²SCAN+rVV10's quantum vibrations of the atoms that the zero-point terms cover, with those under 50 cm⁻¹ raised to that. The spread is that of the methods with dispersion. It isn't the whole error, since tunnelling, other paths, anharmonic motion and the other atoms' entropy are left out. None is given where a barrier is too low for the theory, or from a molecule that the method binds by under 3kT. They haven't been checked against measurements, and aren't rates of growth or etching.", "tables": [{"of": "From the gas over the saddle. It's for a free site and an ideal gas at 1 Torr, and holds while adsorbed molecules mostly desorb again. None is given where they would mostly fill the site.", "rates": [{"celsius": 300, "log10_per_second": {"r²SCAN+rVV10": 1.9, "HSE06-D3(BJ)": 0.7, "rev-vdW-DF2": 1.3, "RPBE": -3.1}, "spread_in_decades": 1.2}, {"celsius": 400, "log10_per_second": {"r²SCAN+rVV10": 2.0, "HSE06-D3(BJ)": 0.9, "rev-vdW-DF2": 1.4, "RPBE": -2.3}, "spread_in_decades": 1.1}]}, {"of": "From the adsorbed complex over the saddle. The molecule can desorb instead, so this doesn't rank gases by how readily they react.", "rates": [{"celsius": 100, "log10_per_second": {"r²SCAN+rVV10": -3.3, "HSE06-D3(BJ)": -4.1, "rev-vdW-DF2": -2.5, "RPBE": -0.6}, "spread_in_decades": 1.6}, {"celsius": 200, "log10_per_second": {"r²SCAN+rVV10": 0.2, "HSE06-D3(BJ)": -0.5, "rev-vdW-DF2": 0.8, "RPBE": 2.3}, "spread_in_decades": 1.3}, {"celsius": 300, "log10_per_second": {"r²SCAN+rVV10": 2.4, "HSE06-D3(BJ)": 1.9, "rev-vdW-DF2": 2.9, "RPBE": 4.1}, "spread_in_decades": 1.0}, {"celsius": 400, "log10_per_second": {"r²SCAN+rVV10": 4.0, "HSE06-D3(BJ)": 3.5, "rev-vdW-DF2": 4.4, "RPBE": 5.5}, "spread_in_decades": 0.9}]}]}, "notes": ["HSE06-D3(BJ)'s exact exchange is on VASP's coarser grid (PRECFOCK = Fast). "], "states": {"about": "All of these are r²SCAN+rVV10's, unless a key names another method. An atom's number is its place in the cell, and a bonded neighbour is any atom within about 1.3 times the sum of the covalent radii, which at a saddle can be a mere contact. Energies count from the surface before the step, with any arriving gas far away. An imaginary wavenumber is from DFT's curvature along a direction that the optimiser's model gave, so its size is roughly a lower limit. Stiff vibrations are the harmonic ones above 1300 cm⁻¹, of the atoms around the reacting bonds alone. A slab's gap and edges are those of the whole thin slab at its k-points, surface states and underside included, so they aren't the material's own. Where a molecule has no bound empty level, its LUMO is a state of its box. The dipole is the whole cell's, and is positive where its positive end is on top. Bader's charges are from VASP's smooth valence density, in basins that critic2 found, and in tests lay up to 0.23 e from those of our DFT code (about 6% of Si's, and 10% of H's). ", "in_order": [{"state": "the surface before the step", "is": "a minimum", "lengths_Å": {"Zr126–N159": 2.1}, "bonded_neighbours_Å": {"Zr126": "O118 1.92, O108 2.23, N159 2.10, N144 2.18, N129 2.23, C130 2.85", "N159": "C158 1.45, C160 1.47, Zr126 2.10"}, "bader_charges_e": {"Zr126": 2.44, "N159": -1.29}, "gap_eV": {"r²SCAN+rVV10": 2.98, "HSE06-D3(BJ)": 3.96}, "band_edges_from_the_vacuum_eV": {"r²SCAN+rVV10": {"highest_filled": -4.7, "lowest_empty": -1.72}, "HSE06-D3(BJ)": {"highest_filled": -5.31, "lowest_empty": -1.35}}, "dipole_e_Å": 0.3}, {"state": "the arriving gas", "is": "a molecule of H₂O", "lengths_Å": {"O172–H173": 0.96}, "stiff_vibrations_per_cm": [1629, 3778, 3882], "bonded_neighbours_Å": {"O172": "H173 0.96, H174 0.96", "H173": "O172 0.96"}, "bader_charges_e": {"O172": -1.25, "H173": 0.62}, "homo_lumo_gap_eV": {"r²SCAN+rVV10": 7.19, "HSE06-D3(BJ)": 7.95}}, {"state": "the adsorbed complex", "is": "a minimum off the path, the lowest that was found with the gas whole, which may lie at another site", "energy_eV": -1.29, "lengths_Å": {"O172–H173": 0.99, "O172–Zr100": 2.36, "H173–O118": 1.75}, "bonded_neighbours_Å": {"Zr100": "O79 2.04, O107 2.07, O113 2.10, O94 2.14, O109 2.16, O89 2.28, O172 2.36", "O118": "Zr126 1.94, Zr98 2.09", "O172": "H174 0.98, H173 0.99, Zr100 2.36", "H173": "O172 0.99"}, "bader_charges_e": {"Zr100": 2.67, "O118": -1.27, "O172": -1.35, "H173": 0.68, "sum over the atoms from the gas": 0.01}, "gap_eV": {"r²SCAN+rVV10": 3.07, "HSE06-D3(BJ)": 4.05}, "dipole_e_Å": 0.36, "other_bonds_since_the_reactants": "Zr100–O172 formed"}, {"state": "the path's start", "is": "a minimum", "energy_eV": -1.25, "lengths_Å": {"H173–N159": 3.73, "Zr126–O172": 4.34, "O172–H173": 0.99, "Zr126–N159": 2.11}, "other_bonds_since_the_reactants": "Zr100–O172 formed"}, {"state": "the saddle", "is": "a saddle", "energy_eV": 0.01, "lengths_Å": {"H173–N159": 1.38, "Zr126–O172": 2.39, "O172–H173": 1.15, "Zr126–N159": 2.28}, "angles_deg": {"O172–H173–N159": 153, "Zr126–N159–H173": 72, "H173–O172–Zr126": 70, "N159–Zr126–O172": 64}, "imaginary_wavenumber_per_cm": 660, "bonded_neighbours_Å": {"Zr126": "O118 1.92, O108 2.17, O172 2.39, N144 2.26, N129 2.28, N159 2.28, H173 2.27", "N159": "C158 1.46, C160 1.47, Zr126 2.28", "O172": "H174 0.96, H173 1.15, Zr126 2.39", "H173": "O172 1.15, Zr126 2.27"}, "bader_charges_e": {"Zr126": 2.49, "N159": -1.28, "O172": -1.28, "H173": 0.57}, "gap_eV": {"r²SCAN+rVV10": 3.05, "HSE06-D3(BJ)": 4.09}, "dipole_e_Å": 0.23}, {"state": "the path's end", "is": "a minimum", "energy_eV": -0.96, "lengths_Å": {"H173–N159": 1.02, "Zr126–O172": 2.38, "O172–H173": 3.11, "Zr126–N159": 2.47}, "bonded_neighbours_Å": {"Zr126": "O118 1.93, O108 2.07, O172 2.38, N144 2.12, N129 2.24, N159 2.47", "N159": "H173 1.02, C158 1.48, C160 1.49, Zr126 2.47", "O172": "H174 0.96, Zr98 2.24, Zr126 2.38", "H173": "N159 1.02"}, "bader_charges_e": {"Zr126": 2.48, "N159": -1.19, "O172": -1.32, "H173": 0.42}, "gap_eV": {"r²SCAN+rVV10": 3.51, "HSE06-D3(BJ)": 4.41}, "dipole_e_Å": 0.87, "other_bonds_since_the_reactants": "Zr98–O172 formed, and Zr102–N144 parted"}, {"state": "the surface after the step", "is": "a minimum", "lengths_Å": {"Zr126–O172": 2.12}, "stiff_vibrations_per_cm": [1359, 1484, 2942, 2973, 3784], "bonded_neighbours_Å": {"Zr126": "O118 1.91, O172 2.12, O108 2.20, N129 2.08, N144 2.17", "O172": "H174 0.96, Zr126 2.12, Zr105 2.21"}, "bader_charges_e": {"Zr126": 2.48, "O172": -1.34}, "gap_eV": {"r²SCAN+rVV10": 3.12, "HSE06-D3(BJ)": 4.11}, "band_edges_from_the_vacuum_eV": {"r²SCAN+rVV10": {"highest_filled": -4.89, "lowest_empty": -1.77}, "HSE06-D3(BJ)": {"highest_filled": -5.51, "lowest_empty": -1.39}}, "dipole_e_Å": 0.23, "other_bonds_since_the_reactants": "Zr105–O172 formed, and Zr105–N129 parted"}, {"state": "the leaving gas", "is": "a molecule of C₄H₁₁N", "lengths_Å": {"H173–N159": 1.02}, "bonded_neighbours_Å": {"N159": "H173 1.02, C160 1.46, C158 1.46", "H173": "N159 1.02"}, "bader_charges_e": {"N159": -1.14, "H173": 0.38}, "homo_lumo_gap_eV": {"r²SCAN+rVV10": 5.14, "HSE06-D3(BJ)": 5.59}}]}, "structures": {"about": "Positions in Å of the reacting groups and the atoms that hold them, with the vacuum along +z. The slab is periodic in its plane, so two bonded atoms may be printed a cell apart. The minima and saddles are r²SCAN+rVV10's.", "the path's start": "Zr98 1.32 -1.67 14.32; Zr100 -1.79 -0.45 14.43; O108 3.47 -2.03 15.15; O118 1.15 -1.79 16.40; Zr126 2.85 -2.03 17.29; N129 3.83 -0.09 17.39; N144 3.86 -4.00 17.09; C157 1.77 -1.76 21.64; C158 2.65 -2.28 20.49; N159 2.02 -2.41 19.19; C160 0.81 -3.24 19.21; C161 -0.50 -2.48 19.38; H162 1.32 -0.80 21.39; H163 2.38 -1.64 22.54; H164 0.97 -2.47 21.87; H165 3.51 -1.60 20.40; H166 3.07 -3.25 20.81; H167 0.91 -4.01 19.99; H168 0.74 -3.81 18.27; H169 -1.35 -3.18 19.33; H170 -0.63 -1.75 18.58; H171 -0.55 -1.95 20.33; O172 -1.02 -0.18 16.63; H173 -0.23 -0.79 16.69; H174 -0.64 0.71 16.57", "the saddle": "Zr98 1.30 -1.70 14.33; Zr100 -1.78 -0.46 14.34; O108 3.48 -1.98 15.21; O118 1.17 -2.29 16.30; Zr126 2.79 -1.97 17.27; N129 4.02 -0.05 17.33; N144 3.87 -3.94 17.17; C157 1.61 -1.83 21.59; C158 2.46 -2.41 20.47; N159 1.76 -2.58 19.20; C160 0.65 -3.55 19.26; C161 -0.73 -2.91 19.24; H162 1.19 -0.86 21.30; H163 2.21 -1.68 22.50; H164 0.78 -2.49 21.85; H165 3.31 -1.73 20.30; H166 2.90 -3.37 20.80; H167 0.76 -4.18 20.16; H168 0.71 -4.24 18.41; H169 -1.51 -3.68 19.30; H170 -0.88 -2.36 18.30; H171 -0.87 -2.21 20.07; O172 1.25 -0.40 18.20; H173 1.25 -1.36 18.82; H174 0.48 -0.44 17.61", "the path's end": "Zr98 1.30 -1.66 14.41; Zr100 -1.80 -0.42 14.30; O108 3.61 -2.02 15.13; O118 1.37 -2.76 16.30; Zr126 2.96 -2.01 17.09; N129 4.03 -0.10 17.59; N144 3.93 -3.81 17.65; C157 1.85 -1.53 21.61; C158 2.41 -2.01 20.28; N159 1.55 -1.75 19.10; C160 0.28 -2.52 19.11; C161 -0.80 -1.82 18.32; H162 1.66 -0.45 21.59; H163 2.57 -1.72 22.41; H164 0.92 -2.04 21.88; H165 3.37 -1.52 20.10; H166 2.60 -3.09 20.31; H167 -0.05 -2.68 20.14; H168 0.49 -3.50 18.66; H169 -1.73 -2.38 18.36; H170 -0.52 -1.74 17.27; H171 -1.01 -0.82 18.73; O172 1.74 -0.24 16.09; H173 1.31 -0.76 19.13; H174 0.89 -0.19 16.54"}, "notes_on_the_results": {"doubts": ["What leaves is still bonded at the path's end (Zr126–N159), yet its leaving costs little or nothing. The surface's rearrangement afterwards probably hides that cost, so the desorption energy and the largest rise may be far too low.", "By the path's end, Zr102–N144 parted too. The equation doesn't show that, and the energies include it.", "By the surface after the step, Zr105–N129 parted too. The equation doesn't show that, and the energies include it.", "In the adsorbed complex, from which the barrier counts, the gas is bonded to Zr100 and not to the reacting site. It binds there by 1.29 eV in r²SCAN+rVV10, so much of that value may be its release, and not the reaction's own barrier."]}, "run_times": ["search for the lowest product with the learned potential PET-MAD and D3(BJ), 2 runs (174 to 187 atoms): 1,075 to 1,355 s each on 16 vCPUs (AMD EPYC).", "first guesses at the step's saddles with the learned potential PET-MAD and D3(BJ), 2 runs (174 to 187 atoms): 744 to 1,288 s each on 16 vCPUs (AMD EPYC, Intel Xeon).", "relaxations with a learned potential, and not DFT, 3 runs (158 to 174 atoms): 46 to 98 s each on one shared H100.", "checks of the proposed structures with the learned potential PET-MAD and D3(BJ), 3 runs (174 to 187 atoms): 126 to 1,097 s each on 8 vCPUs (AMD EPYC).", "r²SCAN+rVV10 relaxation in VASP, with the learned potential PET-MAD choosing the steps, 15 runs (126 to 174 atoms): 531 to 3,339 s each on 32 vCPUs (AMD EPYC, Intel Xeon).", "r²SCAN+rVV10 single point in VASP, after a rough start in RPBE, 18 runs (126 to 174 atoms): 389 to 974 s each on 32 vCPUs (AMD EPYC, Intel Xeon).", "r²SCAN+rVV10 relaxation of a molecule in VASP, with the learned potential PET-MAD choosing the steps, 4 runs (3 to 61 atoms): 92 to 2,414 s each on 8 vCPUs (AMD EPYC, Intel Xeon).", "r²SCAN+rVV10 single point of a molecule in VASP, after a rough start in RPBE, 4 runs (3 to 61 atoms): 86 to 2,531 s each on 8 vCPUs (AMD EPYC, Intel Xeon).", "search for the step's paths with the learned potential PET-MAD and D3(BJ) (174 atoms): 11,356 s on 16 vCPUs (AMD EPYC).", "searches for saddles and their ends with a learned potential, and not DFT, 3 runs (174 atoms): 25 to 516 s each on one shared H100.", "turning groups about their bonds, with no energies: 3 s on 4 vCPUs (AMD EPYC).", "r²SCAN+rVV10 search for saddles and their ends in VASP, with the learned potential PET-MAD choosing the steps (174 atoms): 16,351 s on 32 vCPUs (AMD EPYC).", "rev-vdW-DF2 single point in VASP, after a rough start in RPBE, 6 runs (158 to 174 atoms): 374 to 476 s each on 16 vCPUs (AMD EPYC, Intel Xeon).", "RPBE single point in VASP, after a rough start in RPBE, 6 runs (158 to 174 atoms): 326 to 534 s each on 16 vCPUs (AMD EPYC).", "HSE06-D3(BJ) single point in VASP, after a rough start in RPBE, 6 runs (158 to 174 atoms): 1,225 to 2,002 s each on 32 vCPUs (AMD EPYC, Intel Xeon).", "rev-vdW-DF2 single point of a molecule in VASP, after a rough start in RPBE, 2 runs (3 to 16 atoms): 31 to 86 s each on 8 vCPUs (AMD EPYC).", "RPBE single point of a molecule in VASP, after a rough start in RPBE, 2 runs (3 to 16 atoms): 17 to 43 s each on 8 vCPUs (AMD EPYC).", "HSE06-D3(BJ) single point of a molecule in VASP, after a rough start in RPBE, 2 runs (3 to 16 atoms): 25 to 72 s each on 8 vCPUs (AMD EPYC).", "r²SCAN+rVV10 force constants by finite differences in VASP, 5 runs (158 to 174 atoms): 10,029 to 20,894 s each on 32 vCPUs (AMD EPYC, Intel Xeon).", "r²SCAN+rVV10 force constants by finite differences in VASP, 2 runs (3 to 16 atoms): 363 to 3,177 s each on 8 vCPUs (AMD EPYC)."]}